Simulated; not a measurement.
{"formula": "Cs2V5O13", "space_group": "I4mm", "property": "a calculation that gave no result", "of": {"calculation": "a slab", "settings": {"faces": 3, "most_electrons": 3000, "hybrid_electrons": 1650, "states": true, "thickness": 12, "hybrid": true}, "face": "(0 0 1)"}, "method": {"name": "a slab, for the crystal as relaxed in r²SCAN+U (U = 1 eV on V)", "program": "dft"}, "notes": ["The remaining notes are on the crystal's structure and ground state.", "r²SCAN+U can choose the wrong magnetic order, or give one to a crystal that really has none.", "A U can give moments to a compound with one d electron that really has none, as it does the metal SrVO₃, and VO₂, whose ions really pair."], "caution": "Some of these results are doubtful; see the notes after them.", "structure": {"cell": {"a": 7.812, "c": 11.732}, "sites": [["Cs", "4b", 0, 0.5, 0], ["V", "2a", 0, 0, 0.1046], ["V", "8c", 0.2228, 0.2228, 0.7512], ["O", "2a", 0, 0, 0.9687], ["O", "8c", 0.17, 0.17, 0.1477], ["O", "8c", 0.2147, 0.2147, 0.3745], ["O", "8d", 0.2666, 0, 0.7333]], "relaxed_in": "r²SCAN+U (U = 1 eV on V)", "starting_structure": "a calculated one from the Materials Project"}, "ground_state": {"method": "r²SCAN+U", "program": "dft", "energy_above_hull_meV_per_atom": 0, "magnetic_order": "antiferromagnetic"}, "notes_on_the_results": {"notes": ["Those differ slightly, which adds to the error of any difference between the runs, and can by itself fail a check.", "The slab of (0 0 1) gave no values. A run needed more time or memory than it was given."]}, "run_times": {"this_calculation": ["The learned potential PET-OMat, first guess at the structure, which DFT may not use (40 atoms): 9 s on 4 vCPUs (Intel Xeon).", "The learned potential PET-OMat, screening and relaxations of candidate slabs, 6 runs: from 2.3 min (at most 96 atoms, 1 face) to 14 min (at most 200 atoms, 7 faces) on 16 vCPUs, summing to 36 min.", "r²SCAN+U single point, with its SCF unconverged, 3 runs (120 atoms, spin-polarised, cell with vacuum): from 21 min (4 k-points) to 4.4 h (25 k-points) on 32 vCPUs (Intel Xeon), summing to 7.6 h.", "r²SCAN+U single point (120 atoms, 4 k-points, spin-polarised, cell with vacuum): 74 min on 32 vCPUs (Intel Xeon).", "r²SCAN+U single point, 16 runs (spin-polarised): from 20 s (40 atoms, 18 k-points) to 16 min (120 atoms, 6 k-points, cell with vacuum) on 16 vCPUs, summing to 70 min.", "r²SCAN+U single point, 2 runs (120 atoms, 25 k-points, spin-polarised, cell with vacuum): 29 to 44 min each on 32 vCPUs (Intel Xeon).", "r²SCAN+U single point (40 atoms, 3×3×3 k-mesh, spin-polarised): 31 s on 4 vCPUs (AMD EPYC 9R45).", "r²SCAN+U single point, out of memory (120 atoms, 25 k-points, spin-polarised, cell with vacuum): 25 s on 32 vCPUs (Intel Xeon).", "r²SCAN+U relaxation in a fixed cell, 6 runs (spin-polarised): from 1.9 min (40 atoms, 24 k-points, 6 steps) to 13 min (120 atoms, 6 k-points, cell with vacuum, 10 steps) on 16 vCPUs (Intel Xeon), summing to 38 min.", "r²SCAN+U relaxation in a fixed cell (40 atoms, 3×3×3 k-mesh, spin-polarised, 6 steps): 7 s on one H100 GPU.", "r²SCAN+U single point with band energies, 3 runs (spin-polarised): from 28 s (40 atoms, 16 k-points, bands at 1 k-point) to 6.3 min (120 atoms, 12 k-points, bands at 17 k-points, cell with vacuum) on 16 vCPUs, summing to 8.8 min.", "HSE06 single point with band energies (40 atoms, 16 k-points, bands at 3 k-points, spin-polarised): 2.9 min on 32 vCPUs (Intel Xeon).", "HSE06 single point (40 atoms, 4 k-points, spin-polarised, cell with vacuum): 34 min on 16 vCPUs (Intel Xeon).", "HSE06 single point, unfinished (80 atoms, 4 k-points, spin-polarised, cell with vacuum): 15 h on 32 vCPUs (Intel Xeon).", "Together these used 853 vCPU-hours and 7 s of an H100."]}}